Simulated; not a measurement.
{"material": "amorphous Hf₅₀Zr₂₇Al₁₃Nb₁₀ oxide", "nominal_atomic_percent": {"Al": 4.36, "Hf": 16.75, "Nb": 3.35, "O": 66.5, "Zr": 9.05}, "how_its_cells_were_made": "The learned potential PET-MAD-S 1.6 cooled 6 melts of about 101 atoms (starting temperature 4300 to 4500 K) at 94 to 99 K/ps, with its pressure corrected to DFT's, to 45% of their starting temperature, and then to 300 K in a few ps. VASP, in r²SCAN+rVV10 without spin, then relaxed each glass's atoms and volume at 0 K. Springs kept the hot anions from pairing. So fast a quench leaves more disorder than a real glass has, and the composition may really crystallise or unmix.", "cell": "Number 5 of 6. One cell's values scatter about the glass's.", "atoms_in_the_cell": {"Al": 5, "Hf": 17, "Nb": 3, "O": 67, "Zr": 9}, "structure": {"method": "A learned potential's quench, last relaxed in r²SCAN+rVV10 by our DFT code.", "cubic_cell_side_angstrom": 10.714, "positions_angstrom": {"Al": [[3.47, 8.34, 2.94], [1.84, 1.7, 0.34], [1.44, 10.5, 9.09], [0.91, 10.16, 1.82], [1.88, 5.85, 1.56]], "Hf": [[9.9, 2.36, 4.91], [9.21, 0.46, 7.66], [5.69, 1.74, 7.27], [4.2, 0.48, 2.01], [7.38, 7.83, 2.26], [3.98, 9.0, 7.53], [10.22, 5.99, 10.35], [5.78, 9.57, 4.87], [2.2, 6.25, 5.19], [9.1, 9.98, 4.64], [9.01, 4.18, 2.22], [0.52, 3.02, 8.37], [8.46, 4.93, 7.35], [3.59, 3.69, 6.41], [7.84, 2.61, 9.99], [9.36, 9.12, 10.42], [7.07, 5.73, 0.04]], "Nb": [[0.07, 7.63, 3.11], [1.94, 2.87, 3.24], [5.5, 6.13, 4.98]], "O": [[7.24, 0.69, 7.89], [9.46, 2.15, 8.83], [2.08, 4.25, 7.71], [1.65, 6.48, 3.22], [8.5, 2.48, 1.28], [10.67, 3.49, 3.31], [0.12, 1.68, 6.77], [10.57, 7.69, 9.29], [8.13, 9.23, 8.72], [2.38, 4.19, 1.98], [4.75, 10.01, 0.3], [8.67, 0.94, 5.74], [9.95, 10.41, 1.16], [9.55, 3.96, 6.06], [0.51, 8.29, 1.37], [1.94, 9.56, 7.66], [1.9, 1.31, 8.36], [5.39, 8.07, 6.38], [7.45, 6.22, 8.85], [1.87, 6.9, 7.13], [5.37, 4.72, 3.84], [5.91, 1.74, 9.73], [5.95, 0.85, 5.24], [0.18, 9.51, 3.54], [4.4, 3.11, 8.21], [4.78, 10.71, 8.08], [3.17, 7.88, 9.15], [2.59, 9.82, 2.47], [3.25, 7.26, 1.49], [9.12, 7.02, 7.01], [1.2, 1.6, 4.63], [6.08, 1.23, 2.34], [10.45, 10.23, 9.01], [9.35, 0.9, 3.43], [7.58, 9.17, 5.89], [5.95, 7.16, 0.9], [7.3, 3.5, 8.16], [8.7, 7.24, 0.38], [7.67, 5.68, 2.12], [6.93, 5.9, 6.19], [1.39, 1.42, 2.03], [4.27, 5.37, 9.83], [1.57, 5.84, 10.5], [6.25, 7.51, 3.93], [8.99, 7.58, 3.5], [6.3, 3.9, 0.25], [2.28, 4.21, 4.85], [3.72, 7.28, 4.36], [0.5, 7.42, 5.14], [3.6, 1.91, 0.53], [3.52, 1.73, 6.2], [10.21, 4.89, 8.59], [4.9, 9.44, 3.01], [5.56, 3.29, 5.9], [5.66, 8.44, 8.97], [3.77, 2.08, 3.34], [1.73, 10.64, 0.07], [3.64, 9.84, 5.7], [7.92, 3.23, 3.8], [1.07, 2.99, 10.25], [8.79, 4.53, 0.02], [10.58, 5.69, 1.7], [10.29, 9.76, 6.36], [4.02, 5.7, 6.29], [8.08, 0.61, 10.37], [7.47, 9.37, 0.81], [7.51, 9.74, 3.35]], "Zr": [[4.6, 3.29, 10.16], [4.4, 8.05, 0.01], [6.4, 10.37, 9.62], [6.01, 2.62, 3.99], [7.22, 7.82, 7.47], [0.12, 8.01, 7.21], [1.99, 0.57, 6.28], [2.63, 5.91, 8.83], [8.15, 0.52, 1.84]]}}, "density": {"method": "The volume that VASP's r²SCAN+rVV10 gave after the learned potential's quench.", "known_error": "It was 4% from the measured density (root mean square) in 45 oxide glasses and dense films.", "g_per_cm3": 7.21}, "thermal_conductivity": {"method": "Calculated by the harmonic theory of Allen and Feldman, in r²SCAN+rVV10 without spin, by our plane-wave PAW DFT code. That relaxed the cell's atoms again at its volume, to 0.003 eV/Å, and found its force constants by perturbation theory, at 500 eV and Γ. They were interpolated to 4×4×4 wavevectors, with the long-ranged forces of the Born charges. A mode's diffusivity sums its couplings to the others by the heat flux, and we gave that sum's delta function a Gaussian's standard deviation of 1.2 meV, which is four spacings of the lower half of the modes. The modes have Bose–Einstein statistics, and the structure is frozen at every temperature. Anharmonicity, the long free paths of sound waves, any electrons' heat and a film's interfaces are left out.", "known_error": "It usually reads low, and it failed its check on films. For about 55 bulk oxide glasses at room temperature, it gave a median 0.8 of the measured value, and 0.65 to 1.1 for eight in ten. About a quarter of those were measured as diffusivities, which we multiplied by our own heat capacities. For 19 oxide and nitride films the median was 0.8 too, but that range was 0.5 to 1.6, and it predicted the changes between one laboratory's films no better than assuming none. In–Zn and In–Ga–Zn oxides read 0.45 to 0.75, and no oxide of Hf or Zr could be checked. Other temperatures are nearly unchecked, and the cold values can be much lower still, as Si₃N₄'s was at 100 K.", "cautions": ["Some of these results are doubtful; see the notes after them."], "at_300_k_w_per_m_k": 0.918, "along_x_y_and_z_at_300_k_w_per_m_k": [0.882, 0.95, 0.923], "by_temperature_w_per_m_k": {"100 K": 0.426, "150 K": 0.606, "200 K": 0.744, "250 K": 0.845, "300 K": 0.918, "400 K": 1.01, "500 K": 1.06, "600 K": 1.09}, "notes_on_the_results": {"cautions": ["In this cell, some interpolated modes away from Γ are imaginary, and are left out."]}}, "dielectric_response": {"method": "Perturbation theory in r²SCAN+rVV10 by our DFT code, on a shifted 2×2×2 mesh, with the ions' part from the harmonic modes at Γ. One soft mode can dominate that part in a cell.", "known_error": "These weren't themselves checked against measurements. In 356 oxide cells both constants were a median 2% above those of a method in VASP, whose static constant erred by about 25% against measured oxides. That one was 1.6 to 1.8 times too high for five of nine films with much La or Zr, and only 0.4 to 0.6 of the four highest measured constants, those of Nb₂O₅, SrTa₂O₆, LaLuO₃ and a bismuth borate.", "electronic_dielectric_constant": 4.37, "static_dielectric_constant": 487.0, "mean_born_charges_e": {"Al": 3.1, "Hf": 4.98, "Nb": 5.94, "O": -2.45, "Zr": 5.16}}, "run_times": ["r²SCAN+rVV10 relaxation, perturbation theory with a field and Allen–Feldman sums in our DFT code (101 atoms): 666 s on 16 vCPUs (AMD EPYC)."]}